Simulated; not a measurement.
{"formula": "YCu12", "space_group": "I4/mmm", "property": "plasma frequency and Fermi velocity", "method": {"name": "r²SCAN", "program": "The DFT code and BoltzTraP2 26.3.1", "known_error": "In our tests on 28 metals, its plasma frequencies missed the measured ones by 13% in the median and were mostly too high, most of all in the magnets Fe and FeSn, at 1.7 and 2.6 times the measured."}, "notes": ["BoltzTraP2 interpolated the bands from 780 irreducible k-points. The sums over the Fermi surface are at 300 K, without spin–orbit coupling. The plasma frequency is Drude's, unscreened. All electrons are taken to have one mean free path λ, which isn't calculated. Correlations that make electrons heavier are left out."], "structure": {"cell": {"a": 8.376, "c": 4.783}, "sites": [["Y", "2a", 0, 0, 0], ["Cu", "8f", 0.25, 0.25, 0.25], ["Cu", "8i", 0.3558, 0, 0], ["Cu", "8j", 0.2761, 0.5, 0]], "relaxed_in": "r²SCAN", "starting_structure": "a calculated one, made by putting other elements into a structure from the Materials Project or the Crystallography Open Database and relaxing it with the learned potential PET-OMat"}, "values": {"plasma_frequency_eV": 5.07, "rms_fermi_velocity_1e5_m_per_s": 5.96, "resistivity_times_mean_free_path_1e-16_ohm_m2": 12.5, "lowest_plasma_frequency_eV": 4.15, "highest_plasma_frequency_eV": 5.47, "resistivity_times_mean_free_path_along_best_axis_1e-16_ohm_m2": 11.2, "resistivity_times_mean_free_path_along_worst_axis_1e-16_ohm_m2": 16.3}, "ground_state": {"method": "r²SCAN", "program": "dft", "energy_above_hull_meV_per_atom": 15, "magnetic_order": "none"}, "notes_on_the_results": {"notes": ["The plasma frequency is 5.47 eV in the ab plane and 4.15 along c, with a root mean square of 5.07. On their own k-mesh, these sums have 0.36 states per eV and atom at the Fermi level.", "The resistivity times λ is 11.2 × 10⁻¹⁶ Ω m² in the ab plane and 16.3 along c, with a harmonic mean of 12.5."]}, "run_times": {"this_property": ["r²SCAN single point with band energies (13 atoms, 256 k-points, bands at 60 k-points): 19 s on 4 vCPUs (AMD EPYC).", "r²SCAN single point with band energies, 7 runs (13 atoms, 256 k-points): from 10 s (bands at 120 k-points) to 25 s (bands at 390 k-points) on 16 vCPUs, summing to 2.4 min.", "BoltzTraP2, band interpolation and Boltzmann transport, 4 runs (13 atoms, 7 bands): from 6 s (120 irreducible k-points) to 12 s (780 irreducible k-points) on 4 vCPUs (Intel Xeon), summing to 34 s.", "Together these used 42 vCPU-minutes."]}}